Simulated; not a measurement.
{"formula": "KMg2ReN4", "space_group": "Pmn2_1", "property": "band gap", "method": {"name": "HSE06, without phonons or spin–orbit coupling, but for the values that name the coupling", "program": "dft", "known_error": "In our tests on 150 semiconductors to which it gave 1 to 4 eV, HSE06 missed the measured gap by 0.3 eV on average, and was up to about 1 eV too narrow in ionic ones."}, "notes": ["The change that spin–orbit coupling makes to the gap is from HSE06 made self-consistent with it.", "Coordinates of k are in the reciprocal axes of the conventional cell."], "values": {"band_gap_eV": 3.52, "gap_type": "indirect", "valence_top_at": "zone-boundary point k = (0, 0.5, 0)", "conduction_bottom_at": "zone-boundary point k = (0.5, 0.5, 0.5)", "least_direct_gap_eV": 3.76, "least_direct_gap_at": "zone-boundary point k = (0.5, 0.5, 0.5)", "band_gap_with_spin_orbit_eV": 3.47, "least_direct_gap_with_spin_orbit_eV": 3.71}, "structure": {"cell": {"a": 7.554, "b": 5.6, "c": 5.539}, "sites": [["K", "2a", 0, 0.192, 0], ["Mg", "4b", 0.2457, 0.3236, 0.4916], ["Re", "2a", 0, 0.7972, 0.4852], ["N", "2a", 0, 0.1231, 0.5186], ["N", "2a", 0, 0.7284, 0.164], ["N", "4b", 0.1904, 0.6632, 0.6266]], "relaxed_in": "r²SCAN", "starting_structure": "a calculated one from the Alexandria database"}, "ground_state": {"method": "r²SCAN", "program": "dft", "energy_above_hull_meV_per_atom": 0, "band_gap_eV": 2.78, "band_gap_with_spin_orbit_eV": 2.73, "magnetic_order": "none"}, "run_times": {"this_property": ["HSE06 single point with band energies, 2 runs (16 atoms): 10 s (3×3×3 k-mesh, bands at 2 k-points) and 36 s (54 k-points, bands at 7 k-points) on 16 vCPUs.", "HSE06+SOC single point with band energies (16 atoms, 3×3×3 k-mesh, bands at 2 k-points): 59 s on 16 vCPUs (AMD EPYC).", "Together these used 28 vCPU-minutes."]}}